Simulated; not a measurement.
{"material": "amorphous SiO₂/largely crystalline HfO₂ with an oxide layer of 75% Ho and 25% Nb", "family": "dipole layers between amorphous silica and largely crystalline hafnia", "design": {"dopant": "Nb", "codopant": "Ho", "share": 75}, "added_cations_1e14_per_cm2": {"Ho": 5.44, "Nb": 1.81}, "method": "Learned potentials made this structure. NEP89 quenched the two films, and PET-MAD relaxed them, and then, with every mass set to 25 u, melted the middle of the stack at 5000 K, held it at 3200 K for 4.5 ps, cooled it to 1400 K in 9 ps and then to 100 K, and relaxed it. r²SCAN in our DFT code at 500 eV (PAW, Γ point, dipole correction) then relaxed it for up to 12 steps, towards 0.12 eV/Å. Atoms tagged 0 stayed where the potentials put them, and those tagged 2 moved as one body. The undoped stacks' and crystalline oxides' values were calculated beforehand in our DFT code, with the same PAW files. A threshold shift is the vacuum step of a blank, which is the same stack with a layer of HfO₂, less this stack's. The learned potential is poor for open 4f shells, so it melted Y in place of Ho, and only the DFT relaxation tells the two apart. There Ho is trivalent, with its 4f electrons held in the core, so their levels are left out of the gap.", "check_against_measurements": "This method missed its check: for six elements, differences between mean shifts were 0.32 V off, where 0.25 was allowed and predicting no change gives 0.44. That supports a large change's direction, and not its size. The other quantities are unchecked. No measured shift was compared for Ho. No measured shift was compared for Nb.", "limits": "There is no silicon channel, gate metal or fixed charge, and the layer was put at the interface by hand. The potentials have no explicit long-range electrostatics. PET-MAD's energies favour large dipoles more than r²SCAN's do, so it probably exaggerates differences between layers. The slab's free faces can set its gap. The melt's height is fixed by an assumed volume for each oxide, which the added thickness mostly repeats.", "note": "This is one small glass. Its step scatters from glass to glass by 0.6 to 1.2 V, depending on the layer, so only the mean of many is a prediction. A state's shares are as our DFT code divides it among the atoms, and another division would give other shares.", "caution": "Some of these results are doubtful; see the notes after them.", "zero_of_the_shifts": "The blank only adds HfO₂ to HfO₂, which should shift nothing, yet its vacuum step lies 0.26 ± 0.05 V from that of the stack with no layer, for an unknown cause. So the zero of these shifts is unsure by about that much, and those from the blank were mostly more negative than the measured ones.", "threshold_shift_of_all_cells_V": {"mean": -0.393, "standard_error": 0.077, "cells": 127, "mean_from_the_stack_with_no_layer": -0.137}, "r2SCAN": {"vacuum_step_hafnia_less_silica_eV": -0.139, "slab_gap_eV": 2.736, "highest_filled_state_shares": {"Si": 0.0, "O": 0.94, "Hf": 0.06, "Ho": 0.01, "Nb": 0.0}, "lowest_empty_state_shares": {"Si": 0.01, "O": 0.31, "Hf": 0.02, "Ho": 0.01, "Nb": 0.65}, "threshold_shift_V": -0.258, "largest_force_left_eV_per_angstrom": 0.094, "dopants": {"Ho": {"effective_coordination_number": 5.31, "oxygen_bond_angstrom": 2.243, "share_of_its_oxygens_on_Si": 0.5, "share_of_its_oxygens_on_Hf": 0.56}, "Nb": {"effective_coordination_number": 4.72, "oxygen_bond_angstrom": 1.938, "share_of_its_oxygens_on_Si": 0.4, "share_of_its_oxygens_on_Hf": 0.5}}, "Si_O_Si_bridges": 40, "oxygens_on_one_Si": 16, "O_O_bonds": 0}, "structure_from_the_learned_potentials": {"cell_angstrom": [10.5, 10.5, 30.0], "elements": "Si O O Si Si Si Si O O Si Si O Si O O O O O O Si O O Si O O O O Si O Si O Si O O O O O O Si O O O Si O Si O Si Si O Si O Si Si O O Si O O O O O O O Si O Si O O O O O O O O O O Hf O O O O O O Hf Hf O Hf Hf Hf Hf O Hf O O Hf Hf Hf O O O O O O Hf Hf O O O O O O O Hf O O Hf O O O O O Hf O Hf O O O O O O O Hf O Hf O Hf Hf O O O Hf O Hf Hf O Ho O O O Nb O O O Ho O O Nb Ho O Ho O O Ho Ho O O", "tags": "1110011111001010100011011001101010001010101110000111001010011011011101011112112112111111121112112111212211211121221112212111221212211211211122111111111111111111111111", "positions_angstrom": [[4.249, 2.023, 14.094], [5.144, 5.131, 10.123], [4.371, 7.112, 13.651], [3.596, 3.694, 6.463], [5.059, 10.08, 8.283], [6.166, 4.95, 11.411], [3.467, 8.627, 10.583], [9.32, 6.833, 11.422], [2.753, 5.179, 14.375], [4.446, 8.686, 13.369], [6.963, 6.134, 8.05], [6.933, 4.547, 8.341], [10.082, 5.877, 12.47], [4.485, 0.013, 5.072], [2.667, 1.884, 14.467], [4.47, 0.942, 7.587], [4.849, 3.276, 14.952], [0.477, 1.61, 7.73], [4.698, 9.013, 7.135], [1.615, 8.083, 6.922], [5.171, 4.681, 12.667], [10.28, 5.806, 9.174], [4.222, 6.594, 6.416], [9.591, 3.342, 10.045], [7.229, 3.829, 10.875], [10.227, 4.294, 7.072], [6.672, 10.283, 8.449], [5.948, 10.078, 15.232], [0.862, 6.507, 13.322], [5.058, 1.201, 6.07], [0.898, 0.458, 12.187], [3.952, 9.093, 5.671], [0.032, 0.195, 9.72], [4.401, 7.62, 5.135], [2.312, 8.982, 5.713], [0.42, 6.954, 6.849], [3.312, 7.062, 10.607], [8.428, 6.353, 7.348], [5.332, 3.942, 9.024], [5.656, 6.439, 7.158], [1.954, 9.218, 10.533], [4.059, 3.789, 8.01], [3.79, 2.313, 11.022], [2.719, 1.211, 10.402], [8.123, 2.671, 10.033], [4.502, 2.638, 5.619], [7.608, 0.792, 7.55], [0.862, 3.185, 7.547], [8.03, 2.126, 8.422], [7.797, 7.312, 10.923], [4.245, 9.171, 11.892], [0.237, 4.445, 9.93], [9.959, 5.845, 7.588], [2.048, 3.235, 6.447], [8.622, 7.1, 16.574], [10.395, 0.1, 7.984], [7.225, 7.02, 9.409], [1.39, 3.783, 8.974], [3.802, 5.15, 5.814], [4.424, 1.799, 12.5], [8.016, 1.381, 10.929], [8.996, 0.065, 7.121], [8.529, 0.816, 13.82], [1.419, 5.994, 14.833], [0.916, 9.347, 7.723], [1.449, 0.236, 10.652], [5.051, 2.565, 9.955], [7.781, 8.851, 11.262], [6.688, 1.162, 6.234], [0.566, 4.922, 11.473], [2.917, 7.122, 7.331], [2.95, 3.616, 11.309], [6.479, 3.095, 20.378], [9.374, 2.903, 19.93], [8.782, 10.41, 20.21], [6.767, 0.28, 24.928], [4.925, 5.325, 14.622], [9.098, 5.279, 13.584], [8.696, 6.056, 23.287], [4.162, 4.906, 20.104], [0.416, 2.474, 17.737], [9.961, 4.016, 22.546], [0.334, 5.102, 15.635], [3.549, 0.628, 19.362], [0.647, 4.461, 18.564], [5.498, 0.446, 18.982], [9.667, 1.154, 18.83], [5.449, 6.505, 20.441], [0.188, 2.416, 21.537], [5.294, 5.856, 23.797], [9.01, 7.644, 21.028], [5.601, 2.394, 22.015], [2.082, 6.087, 18.698], [3.607, 9.448, 23.755], [2.573, 7.844, 19.711], [10.357, 5.992, 21.974], [7.633, 7.634, 22.581], [3.728, 7.333, 21.381], [3.824, 2.089, 20.822], [2.871, 9.363, 18.421], [6.679, 4.858, 24.771], [1.558, 7.36, 15.711], [0.399, 7.557, 23.051], [5.527, 9.899, 23.737], [3.88, 5.121, 18.052], [4.32, 6.253, 16.396], [7.44, 2.723, 22.838], [6.39, 5.954, 22.113], [8.302, 3.161, 15.579], [1.058, 8.178, 20.774], [2.018, 2.52, 22.672], [10.158, 5.643, 19.97], [2.771, 0.591, 22.5], [6.092, 7.927, 23.907], [9.183, 4.876, 17.803], [9.022, 7.029, 18.938], [1.448, 3.65, 20.245], [6.412, 0.312, 22.12], [4.652, 4.143, 22.774], [7.821, 2.032, 18.042], [3.54, 6.588, 24.299], [2.925, 4.091, 21.609], [2.398, 3.994, 17.262], [6.892, 9.87, 20.006], [8.575, 9.314, 23.198], [9.919, 0.848, 22.642], [0.037, 9.421, 14.168], [8.931, 2.444, 24.877], [6.312, 8.316, 21.087], [1.867, 5.682, 22.265], [4.487, 1.334, 23.324], [7.617, 3.806, 19.025], [7.462, 8.516, 18.64], [8.209, 0.972, 23.758], [3.365, 9.964, 20.935], [10.242, 9.36, 21.869], [8.333, 4.099, 23.972], [5.665, 3.988, 17.82], [0.764, 0.884, 20.209], [9.565, 0.21, 16.971], [2.49, 7.715, 23.055], [1.485, 9.646, 22.803], [8.766, 5.161, 15.599], [1.92, 2.168, 16.447], [0.002, 8.105, 18.338], [9.032, 10.404, 11.87], [4.928, 0.843, 15.043], [4.341, 9.473, 9.534], [7.08, 5.905, 19.204], [1.427, 0.061, 14.182], [3.151, 9.395, 14.174], [5.374, 9.02, 16.323], [6.846, 6.348, 11.831], [10.214, 8.654, 16.348], [3.496, 1.57, 17.501], [7.156, 0.353, 15.948], [8.898, 1.397, 15.469], [5.753, 1.965, 17.077], [4.587, 7.155, 18.698], [3.21, 8.569, 16.41], [0.31, 1.602, 14.997], [1.732, 10.342, 16.087], [2.927, 5.55, 12.023], [6.378, 7.183, 17.133], [6.743, 5.673, 15.399], [5.918, 9.279, 13.839]]}, "structure_after_r2SCAN": {"cell_angstrom": [10.5, 10.5, 30.0], "elements": "Si O O Si Si Si Si O O Si Si O Si O O O O O O Si O O Si O O O O Si O Si O Si O O O O O O Si O O O Si O Si O Si Si O Si O Si Si O O Si O O O O O O O Si O Si O O O O O O O O O O Hf O O O O O O Hf Hf O Hf Hf Hf Hf O Hf O O Hf Hf Hf O O O O O O Hf Hf O O O O O O O Hf O O Hf O O O O O Hf O Hf O O O O O O O Hf O Hf O Hf Hf O O O Hf O Hf Hf O Ho O O O Nb O O O Ho O O Nb Ho O Ho O O Ho Ho O O", "tags": "1110011111001010100011011001101010001010101110000111001010011011011101011112112112111111121112112111212211211121221112212111221212211211211122111111111111111111111111", "positions_angstrom": [[4.214, 1.821, 14.008], [5.146, 5.1, 10.125], [4.326, 6.897, 13.523], [3.596, 3.694, 6.463], [5.059, 10.08, 8.283], [6.184, 4.892, 11.392], [3.432, 8.538, 10.496], [9.313, 6.809, 11.404], [2.705, 5.01, 14.273], [4.409, 8.478, 13.288], [6.963, 6.134, 8.05], [6.933, 4.547, 8.341], [10.083, 5.832, 12.427], [4.485, 0.013, 5.072], [2.636, 1.656, 14.376], [4.47, 0.942, 7.587], [4.792, 3.072, 14.878], [0.477, 1.61, 7.73], [4.698, 9.013, 7.135], [1.615, 8.083, 6.922], [5.197, 4.539, 12.619], [10.267, 5.795, 9.172], [4.222, 6.594, 6.416], [9.604, 3.317, 10.042], [7.244, 3.786, 10.842], [10.227, 4.294, 7.072], [6.672, 10.283, 8.449], [5.919, 9.858, 15.129], [0.845, 6.444, 13.299], [5.058, 1.201, 6.07], [0.898, 0.34, 12.143], [3.952, 9.093, 5.671], [0.013, 0.17, 9.699], [4.401, 7.62, 5.135], [2.312, 8.982, 5.713], [0.42, 6.954, 6.849], [3.245, 6.975, 10.488], [8.428, 6.353, 7.348], [5.342, 3.926, 9.014], [5.656, 6.439, 7.158], [1.931, 9.157, 10.446], [4.059, 3.789, 8.01], [3.792, 2.24, 10.964], [2.697, 1.163, 10.333], [8.145, 2.629, 10.035], [4.502, 2.638, 5.619], [7.608, 0.792, 7.55], [0.862, 3.185, 7.547], [8.03, 2.126, 8.422], [7.783, 7.277, 10.926], [4.2, 9.014, 11.831], [0.233, 4.431, 9.916], [9.959, 5.845, 7.588], [2.048, 3.235, 6.447], [8.568, 6.907, 16.487], [10.395, 0.1, 7.984], [7.212, 7.006, 9.411], [1.39, 3.783, 8.974], [3.802, 5.15, 5.814], [4.414, 1.654, 12.413], [8.057, 1.337, 10.924], [8.996, 0.065, 7.121], [8.483, 0.644, 13.758], [1.388, 5.824, 14.766], [0.916, 9.347, 7.723], [1.444, 0.176, 10.606], [5.066, 2.526, 9.915], [7.76, 8.816, 11.257], [6.688, 1.162, 6.234], [0.59, 4.902, 11.443], [2.917, 7.122, 7.331], [2.972, 3.544, 11.283], [6.422, 2.815, 20.232], [9.288, 2.641, 19.801], [8.705, 10.164, 20.076], [6.692, -0.012, 24.786], [4.886, 5.107, 14.56], [9.084, 5.179, 13.494], [8.622, 5.764, 23.146], [4.09, 4.632, 19.967], [0.331, 2.247, 17.598], [9.886, 3.724, 22.405], [0.293, 4.93, 15.548], [3.464, 0.368, 19.231], [0.58, 4.218, 18.442], [5.426, 0.19, 18.857], [9.605, 0.907, 18.705], [5.374, 6.241, 20.314], [0.114, 2.135, 21.41], [5.219, 5.564, 23.656], [8.942, 7.373, 20.9], [5.528, 2.12, 21.88], [2.018, 5.823, 18.589], [3.532, 9.156, 23.614], [2.503, 7.598, 19.578], [10.284, 5.701, 21.841], [7.558, 7.342, 22.44], [3.656, 7.044, 21.251], [3.751, 1.809, 20.692], [2.792, 9.121, 18.288], [6.604, 4.566, 24.63], [1.535, 7.166, 15.678], [0.324, 7.265, 22.91], [5.452, 9.607, 23.596], [3.814, 4.878, 17.924], [4.27, 6.06, 16.297], [7.366, 2.431, 22.696], [6.31, 5.664, 21.966], [8.308, 2.984, 15.444], [0.998, 7.88, 20.66], [1.944, 2.227, 22.531], [10.067, 5.373, 19.84], [2.696, 0.299, 22.358], [6.017, 7.635, 23.766], [9.122, 4.653, 17.67], [8.957, 6.781, 18.8], [1.373, 3.386, 20.11], [6.337, 0.02, 21.978], [4.578, 3.851, 22.632], [7.764, 1.795, 17.858], [3.465, 6.296, 24.158], [2.851, 3.81, 21.466], [2.345, 3.755, 17.123], [6.817, 9.621, 19.895], [8.5, 9.022, 23.057], [9.844, 0.556, 22.501], [-0.014, 9.207, 14.062], [8.856, 2.151, 24.735], [6.244, 8.038, 20.947], [1.792, 5.39, 22.123], [4.412, 1.042, 23.182], [7.543, 3.556, 18.88], [7.398, 8.271, 18.53], [8.134, 0.68, 23.616], [3.286, 9.666, 20.784], [10.164, 9.06, 21.758], [8.258, 3.807, 23.831], [5.58, 3.724, 17.684], [0.721, 0.649, 20.032], [9.53, -0.044, 16.863], [2.415, 7.423, 22.914], [1.41, 9.354, 22.662], [8.722, 4.973, 15.494], [1.856, 1.95, 16.337], [-0.042, 7.843, 18.225], [9.051, 10.326, 11.834], [4.909, 0.633, 14.931], [4.328, 9.45, 9.514], [6.998, 5.656, 19.045], [1.377, -0.16, 14.118], [3.13, 9.174, 14.115], [5.343, 8.807, 16.225], [6.842, 6.296, 11.824], [10.172, 8.419, 16.252], [3.427, 1.321, 17.394], [7.119, 0.136, 15.852], [8.843, 1.202, 15.412], [5.666, 1.688, 17.002], [4.515, 6.919, 18.584], [3.186, 8.363, 16.312], [0.27, 1.374, 14.909], [1.686, 10.103, 16.003], [2.945, 5.486, 11.956], [6.317, 6.966, 17.047], [6.695, 5.478, 15.332], [5.891, 9.045, 13.749]]}, "notes_on_the_results": {"known_limit": "Where our DFT code holds a lanthanide's 4f shell in the core, it uses pslibrary's PAW files with an added f projector. That projector was set by agreement with VASP, so a repeat in VASP isn't wholly independent. "}, "run_times": ["melt and quench of 2 cells with the learned potential PET-MAD, 64 runs (166 atoms): 2,017 to 4,886 s each on 4 vCPUs (AMD EPYC, Intel Xeon).", "r²SCAN relaxation in our DFT code, 128 runs (166 atoms): 128 to 1,450 s each on 16 vCPUs (AMD EPYC, Intel Xeon).", "HSE06 single point in our DFT code, 4 runs (166 atoms): 413 to 630 s each on 16 vCPUs (AMD EPYC)."]}